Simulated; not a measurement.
{"title": "HF replacing Cl on (*O)₃SiCl, with H₂O as the proton's relay, on α-cristobalite SiO₂(101) with 4.9 Cl per nm²", "sort": "exchange of an end group", "process": "chemical etching, by neutral molecules or atoms in a vacuum, with no ions, light or solvent", "equation": "(*O)₃SiCl + HF(g) + H₂O(g) → (*O)₃SiF + HCl(g) + H₂O(g)", "notation": "A star marks an atom that is bound to the rest of the solid, a dot a dangling bond, and (g) one molecule or atom in the gas.", "surface": "α-cristobalite SiO₂(101) with 4.9 Cl per nm².", "molecules": ["HF, hydrogen fluoride", "H₂O, water"], "series": [{"series": "A molecule breaks one of a surface atom's bonds (the etchant: HF; the surface: α-cristobalite SiO₂(101) with 4.9 Cl per nm²; the site: 1; the bond: to Cl; the atom's end groups: Cl; the atom's bonds to the solid: 3)", "what_changes": "the proton's relay", "here": "H₂O"}, {"series": "A molecule breaks one of a surface atom's bonds (the etchant: HF; the proton's relay: H₂O; the atom's end groups: Cl; the atom's bonds to the solid: 3; the kind of bond: an end group's)", "what_changes": "the surface and its site", "here": "α-cristobalite SiO₂(101) with 4.9 Cl per nm²; site 1; (*O)₃SiCl; bond to Cl"}], "method": {"slab": "The slab was cut from the bulk crystal, with two sheets of tetrahedra. Its lowest layers are held at the bulk's places, and their cut bonds are capped with H. Its top was annealed with the learned potential PET-MAD-S 1.6, and r²SCAN+rVV10 then chose among several forms. For this record DFT relaxed all but the 40 held atoms of the slab's 104 (Si₃₂H₈O₅₆Cl₈), in a periodic cell of 12.86 by 12.86 Å at 99° (1.63 nm²) that is 27.5 Å high. The cell's sides and the held atoms' places were set beforehand, with our DFT code, another plane-wave PAW code.", "dft": "Plane-wave PAW DFT in VASP 6.6.1, with a cutoff of 500 eV, the Γ point alone, Gaussian smearing of 0.01 eV and a dipole correction. Each gas is one molecule in a box, at the same cutoff. The PAW datasets are VASP's Cl_h, F_GW_new, H_GW, O_GW_new and Si, whose projectors are applied in real space on slabs. Structures were converged on r²SCAN+rVV10's own forces, to 0.03 eV/Å unless a doubt says otherwise, by our optimiser, in which a learned potential only chooses the next point. Each energy is then a single point from a fresh start, with its total moment held at a whole number. Where a closed shell on a slab had orbitals that polarise easily, or a narrow gap, a start with opposed moments was tried too, and a triplet if that won, if the gap was narrow or, in r²SCAN+rVV10, if one atom had filled and empty levels close together. A molecule with a small gap was tried at other total moments. Other methods began from r²SCAN+rVV10's moments, and on a slab kept an open shell's total. The lowest state is given, and that search can miss a lower one. The values in HSE06-D3(BJ), rev-vdW-DF2 and RPBE are such single points on r²SCAN+rVV10's structures, and not those methods' own minima or saddles. RPBE has no dispersion term, so can put a state that dispersion binds, as it does a large adsorbed molecule, far too high. Short launches in RPBE start each run, seed its spins, and print the charges of r²SCAN+rVV10's orbitals, which they then hold still. Their energies and forces, of which VASP can warn, aren't used. HSE06's exact exchange is on VASP's coarser grid (PRECFOCK = Fast), which by an estimate puts about 1% of such cases off by 0.02 to 0.05 eV, or over 10% of a small value.", "search": "Paths were searched with the potential PET-MAD (PET-MAD-S 1.6, learned from r²SCAN without spin), with D3(BJ) added. From 1 choice of reacting atoms it relaxed 179 poses with the bonds half made, tried to climb from 28 of them to saddles, and drove the bonds from 16 other starts, and found 42 paths, repeats included. 9 of the lowest paths were then tried in DFT. The record gives one that runs downhill from the gas if there is one, and otherwise the lowest, preferring those without side reactions. Each saddle has a negative curvature in DFT, and was followed down on both sides. A lower path, or another reaction altogether, may exist. Any barrier between the gas and the path's start wasn't searched for in DFT. Beside those counts, a second search from 40 new starts, with another learned potential, offered DFT two further paths. The lowest product was also sought by a second search, from new starts. Adsorbed forms were then sought again, by 236 relaxations on PET-MAD, this time also keeping those in which a proton passes to a base. DFT relaxed none of the new forms.", "clusters": "A value “on a cluster” is the slab's in HSE06-D3(BJ), plus the named method's less HSE06-D3(BJ)'s on H6ClFO4Si, which is cut from each structure around the reacting atoms, with H on its 3 cut bonds. A gas is its own cluster. Those runs are PySCF's, all-electron and scalar-relativistic (X2C), with density fitting and no counterpoise correction. The functionals are in x2c-TZVPPall with added diffuse functions, and the VV10 and rVV10 terms are evaluated on densities that were converged without them. CCSD(T) is on restricted Hartree–Fock orbitals in x2c-TZVPPall, with a frozen core, and without the empty natural orbitals that MP2 and HSE06 hardly fill. MP2 adds those orbitals and the step to x2c-QZVPPall with diffuse functions, without extrapolating. Whatever the cluster leaves out, such as most of a molecule's binding by dispersion, stays the hybrid's. As a test of the cut, the change from r²SCAN+rVV10 to HSE06-D3(BJ) in the barrier differs by 0.03 eV between cluster and slab, or 3% of that value. In six steps of deposition, ωB97M-V's values on a cluster lay a mean 0.07 eV (6%) from its values on the whole slab in our DFT code, mostly binding more, and 0.19 eV (25%) for one adsorption.", "zero_point_terms": "They are harmonic, from the vibrations of 10 atoms at and around the reacting bonds, with all the others held. DFT's are from central differences of 0.03 Å, which soften the turning of an X–H, so that a free H₂'s or HF's reads up to about 200i cm⁻¹. "}, "known_errors": ["Where 17 saddles from the same search were set against experiments, mostly for small molecules on silicon and metals, r²SCAN+rVV10's energy from the gas was off by 0.38 eV on average (70% of their mean size), and too low in 16. Against seven measured activation energies of eliminations from silanes, halodisilanes and germanes in the gas, r²SCAN+rVV10 with zero-point terms was off by 0.18 eV on average (8%), and missed our mark on the changes between like reactions (0.28 eV off, or about 100% of their mean size). On those molecules ωB97M-V (7%) and CCSD(T) (5%) met our marks. The highest step of one atom's removal didn't predict the measured activation energies of eight whole etches of Si and SiO₂, and missed our mark. Three of those, all by halogens or their atoms, had a stage for which no path to a stable product was found, and the other five were off by 0.8 eV on average (about 80%). These checks, and any counts of repeated searches, are from calculations in our DFT code, another code. The quickest 26 of 28 steps that were searched afresh in both codes had the same sort of outcome, though in one a search found only a part of the path. Their r²SCAN+rVV10 barriers and other energies differed by a mean 0.018 eV (under 2%), and by at most 0.05 eV but for two reaction energies (0.13 and 0.28 eV), whose searches probably found different products. The other 2 weren't compared.", "In a random 44 steps with a whole barrier, a harder search from another seed moved that by a mean 0.04 eV (3%), and lowered no highest saddle by over 0.05 eV, but in two it found only a barrier 0.3 or 0.5 eV (5 or 48%) higher. Of eight with a partial or stray path, it lowered one by 1.05 eV (75% of those barriers' mean). Of 11 with no barrier, it gave a saddle in one. ", "Energies are electronic ones, extrapolated to no smearing, with no zero-point, thermal or entropy terms and no spin–orbit coupling. They hold for this slab and coverage, and the slab's size wasn't varied for this case.", "A lower adsorbed form may still lie nearby. "], "doubts": ["Some of these results are doubtful; see the notes after them."], "reacting_bonds": {"mechanism_searched": "The reacting Si atom gains F, and the Cl atom from which it parts gains H. The proton goes by way of H₂O, which takes it and gives up one of its own.", "site_and_mechanism": "by a relay", "bonds_to_form": ["Si81–F105", "O107–H106", "Cl101–H108"], "bonds_to_break": ["F105–H106", "O107–H108", "Si81–Cl101"]}, "outcome": "One saddle was found on the path.", "values": [{"quantity": "barrier", "definition": "The energy of the saddle less that of the adsorbed complex. The path itself starts 0.64 eV above the latter, and no barrier between those two was calculated.", "eV": {"r²SCAN+rVV10": 0.79, "CCSD(T) on a cluster": 0.99, "HSE06-D3(BJ)": 0.86, "rev-vdW-DF2": 0.78, "RPBE": 1.0, "ωB97M-V on a cluster": 0.88}, "agreement": "The slab's 3 methods with dispersion span 0.08 eV, or 10% of r²SCAN+rVV10's value.", "zero_point_term_to_add_eV": {"r²SCAN+rVV10": 0.01}}, {"quantity": "saddle's energy from the gas", "definition": "The energy of the saddle less that of the reactants apart. It's negative where the saddle lies below the gas's level.", "eV": {"r²SCAN+rVV10": -0.09, "CCSD(T) on a cluster": 0.34, "HSE06-D3(BJ)": 0.15, "rev-vdW-DF2": 0.04, "RPBE": 0.9, "ωB97M-V on a cluster": 0.17}, "agreement": "The slab's 3 methods with dispersion disagree on the sign, and span 0.24 eV. RPBE, without dispersion, has the opposite sign to r²SCAN+rVV10. CCSD(T) on a cluster has the opposite sign to r²SCAN+rVV10. ωB97M-V on a cluster has the opposite sign to r²SCAN+rVV10.", "zero_point_term_to_add_eV": {"r²SCAN+rVV10": 0.16}}, {"quantity": "reverse barrier", "definition": "The energy of the saddle less that of the path's end.", "eV": {"r²SCAN+rVV10": 1.13, "CCSD(T) on a cluster": 1.35, "HSE06-D3(BJ)": 1.16, "rev-vdW-DF2": 1.09, "RPBE": 1.41, "ωB97M-V on a cluster": 1.19}, "agreement": "The slab's 3 methods with dispersion span 0.07 eV, or 6% of r²SCAN+rVV10's value.", "zero_point_term_to_add_eV": {"r²SCAN+rVV10": 0.06}}, {"quantity": "adsorption energy", "definition": "The energy of the adsorbed complex less that of the reactants apart. It's negative where the gas binds, before it reacts. Only places near the reacting sites were searched.", "eV": {"r²SCAN+rVV10": -0.88, "CCSD(T) on a cluster": -0.64, "HSE06-D3(BJ)": -0.7, "rev-vdW-DF2": -0.74, "RPBE": -0.09, "ωB97M-V on a cluster": -0.71}, "agreement": "The slab's 3 methods with dispersion agree on the sign, and span 0.18 eV, or 20% of r²SCAN+rVV10's value. RPBE, without dispersion, has the same sign as r²SCAN+rVV10.", "zero_point_term_to_add_eV": {"r²SCAN+rVV10": 0.16}}, {"quantity": "reaction energy", "definition": "The energy of the products apart less that of the reactants apart. It's negative where the step releases energy. The surface after was relaxed from this path's end, and may not be in its lowest form.", "eV": {"r²SCAN+rVV10": -0.55, "CCSD(T) on a cluster": -0.53, "HSE06-D3(BJ)": -0.42, "rev-vdW-DF2": -0.47, "RPBE": -0.58, "ωB97M-V on a cluster": -0.48}, "agreement": "The slab's 3 methods with dispersion agree on the sign, and span 0.13 eV, or 24% of r²SCAN+rVV10's value. RPBE, without dispersion, has the same sign as r²SCAN+rVV10.", "zero_point_term_to_add_eV": {"r²SCAN+rVV10": -0.03}}, {"quantity": "reaction energy before anything leaves", "definition": "The energy of the path's end less that of the reactants apart.", "eV": {"r²SCAN+rVV10": -1.22, "CCSD(T) on a cluster": -1.01, "HSE06-D3(BJ)": -1.01, "rev-vdW-DF2": -1.04, "RPBE": -0.51, "ωB97M-V on a cluster": -1.02}, "agreement": "The slab's 3 methods with dispersion agree on the sign, and span 0.21 eV, or 17% of r²SCAN+rVV10's value. RPBE, without dispersion, has the same sign as r²SCAN+rVV10.", "zero_point_term_to_add_eV": {"r²SCAN+rVV10": 0.1}}, {"quantity": "desorption energy of what leaves", "definition": "The energy of the products apart less that of the path's end. It includes the surface's relaxation afterwards, and no barrier to it was searched for.", "eV": {"r²SCAN+rVV10": 0.67, "CCSD(T) on a cluster": 0.48, "HSE06-D3(BJ)": 0.59, "rev-vdW-DF2": 0.57, "RPBE": -0.07, "ωB97M-V on a cluster": 0.53}, "agreement": "The slab's 3 methods with dispersion agree on the sign, and span 0.10 eV, or 15% of r²SCAN+rVV10's value. RPBE, without dispersion, has the opposite sign to r²SCAN+rVV10.", "zero_point_term_to_add_eV": {"r²SCAN+rVV10": -0.13}}], "rate_constants": {"about": "log₁₀ of rates in s⁻¹ over one saddle at one site, by harmonic transition-state theory. Each takes its method's energies, and r²SCAN+rVV10's quantum vibrations of the atoms that the zero-point terms cover, with those under 50 cm⁻¹ raised to that. The spread is that of the methods with dispersion. It isn't the whole error, since tunnelling, other paths, anharmonic motion and the other atoms' entropy are left out. None is given where a barrier is too low for the theory, or from a molecule that the method binds by under 3kT. They haven't been checked against measurements, and aren't rates of growth or etching.", "tables": [{"of": "From the adsorbed complex over the saddle. The molecule can desorb instead, so this doesn't rank gases by how readily they react.", "rates": [{"celsius": 25, "log10_per_second": {"r²SCAN+rVV10": -2.7, "CCSD(T) on a cluster": -6.0, "HSE06-D3(BJ)": -3.8, "rev-vdW-DF2": -2.4, "RPBE": null, "ωB97M-V on a cluster": -4.1}, "spread_in_decades": 3.6}, {"celsius": 250, "log10_per_second": {"r²SCAN+rVV10": 2.7, "CCSD(T) on a cluster": 0.8, "HSE06-D3(BJ)": 2.1, "rev-vdW-DF2": 2.9, "RPBE": null, "ωB97M-V on a cluster": 1.9}, "spread_in_decades": 2.1}, {"celsius": 600, "log10_per_second": {"r²SCAN+rVV10": 5.6, "CCSD(T) on a cluster": 4.4, "HSE06-D3(BJ)": 5.2, "rev-vdW-DF2": 5.6, "RPBE": null, "ωB97M-V on a cluster": 5.1}, "spread_in_decades": 1.2}]}, {"of": "Backwards from the path's end over the saddle. The molecule can desorb instead, so this doesn't rank gases by how readily they react.", "rates": [{"celsius": 25, "log10_per_second": {"r²SCAN+rVV10": -9.4, "CCSD(T) on a cluster": -13.2, "HSE06-D3(BJ)": -9.9, "rev-vdW-DF2": -8.7, "RPBE": null, "ωB97M-V on a cluster": -10.4}, "spread_in_decades": 4.5}, {"celsius": 250, "log10_per_second": {"r²SCAN+rVV10": -1.1, "CCSD(T) on a cluster": -3.3, "HSE06-D3(BJ)": -1.4, "rev-vdW-DF2": -0.7, "RPBE": null, "ωB97M-V on a cluster": -1.7}, "spread_in_decades": 2.6}, {"celsius": 600, "log10_per_second": {"r²SCAN+rVV10": 3.2, "CCSD(T) on a cluster": 1.9, "HSE06-D3(BJ)": 3.0, "rev-vdW-DF2": 3.5, "RPBE": null, "ωB97M-V on a cluster": 2.9}, "spread_in_decades": 1.6}]}]}, "notes": ["A separate search over sites and conformers found no product of this equation alone that lies more than 0.05 eV below this path's."], "states": {"about": "All of these are r²SCAN+rVV10's, unless a key names another method. An atom's number is its place in the cell, and a bonded neighbour is any atom within about 1.3 times the sum of the covalent radii, which at a saddle can be a mere contact. Energies count from the surface before the step, with any arriving gas far away. An imaginary wavenumber is from DFT's curvature along a direction that the optimiser's model gave, so its size is roughly a lower limit. Stiff vibrations are the harmonic ones above 1300 cm⁻¹, of the atoms around the reacting bonds alone. A slab's gap and edges are those of the whole thin slab at its k-points, surface states and underside included, so they aren't the material's own. Where a molecule has no bound empty level, its LUMO is a state of its box. The dipole is the whole cell's, and is positive where its positive end is on top. Bader's charges are from VASP's smooth valence density, in basins that critic2 found, and in tests lay up to 0.23 e from those of our DFT code (about 6% of Si's, and 10% of H's). ", "in_order": [{"state": "the surface before the step", "is": "a minimum", "lengths_Å": {"Si81–Cl101": 2.01}, "bonded_neighbours_Å": {"Si81": "O85 1.61, O78 1.61, O57 1.62, Cl101 2.01", "Cl101": "Si81 2.01"}, "bader_charges_e": {"Si81": 3.18, "Cl101": -0.75}, "gap_eV": {"r²SCAN+rVV10": 6.8, "HSE06-D3(BJ)": 7.76}, "band_edges_from_the_vacuum_eV": {"r²SCAN+rVV10": {"highest_filled": -8.57, "lowest_empty": -1.77}, "HSE06-D3(BJ)": {"highest_filled": -9.28, "lowest_empty": -1.52}}, "dipole_e_Å": -0.63}, {"state": "the first arriving gas", "is": "a molecule of HF", "lengths_Å": {"F105–H106": 0.92}, "stiff_vibrations_per_cm": [4055], "bonded_neighbours_Å": {"F105": "H106 0.92", "H106": "F105 0.92"}, "bader_charges_e": {"F105": -0.77, "H106": 0.77}, "homo_lumo_gap_eV": {"r²SCAN+rVV10": 9.72, "HSE06-D3(BJ)": 10.73}}, {"state": "the second arriving gas", "is": "a molecule of H₂O", "lengths_Å": {"O107–H108": 0.96}, "stiff_vibrations_per_cm": [1629, 3778, 3882], "bonded_neighbours_Å": {"O107": "H108 0.96, H109 0.96", "H108": "O107 0.96"}, "bader_charges_e": {"O107": -1.25, "H108": 0.62}, "homo_lumo_gap_eV": {"r²SCAN+rVV10": 7.19, "HSE06-D3(BJ)": 7.95}}, {"state": "the adsorbed complex", "is": "a minimum off the path, the lowest that was found with the gas whole, which may lie at another site", "energy_eV": -0.88, "lengths_Å": {"O107–H106": 1.58, "F105–H106": 0.96, "O107–H108": 0.97, "F105–Si81": 3.09, "H108–Cl100": 2.74}, "stiff_vibrations_per_cm": [1618, 3211, 3729, 3819], "bonded_neighbours_Å": {"Si81": "O78 1.61, O85 1.61, O57 1.62, Cl101 2.02", "Cl100": "Si76 2.04", "F105": "H106 0.96", "H106": "F105 0.96", "O107": "H109 0.97, H108 0.97", "H108": "O107 0.97"}, "bader_charges_e": {"Si81": 3.18, "Cl100": -0.76, "F105": -0.82, "H106": 0.77, "O107": -1.27, "H108": 0.65, "sum over the atoms from the gas": -0.01}, "gap_eV": {"r²SCAN+rVV10": 6.7, "HSE06-D3(BJ)": 7.68}, "dipole_e_Å": -0.61}, {"state": "the path's start", "is": "a minimum", "energy_eV": -0.25, "lengths_Å": {"Si81–F105": 2.64, "O107–H106": 1.54, "Cl101–H108": 2.84, "F105–H106": 0.98, "O107–H108": 0.97, "Si81–Cl101": 2.05}}, {"state": "the saddle", "is": "a saddle", "energy_eV": -0.09, "lengths_Å": {"Si81–F105": 1.84, "O107–H106": 1.09, "Cl101–H108": 2.12, "F105–H106": 1.28, "O107–H108": 0.99, "Si81–Cl101": 2.17}, "angles_deg": {"H106–F105–Si81": 129, "Cl101–Si81–F105": 83, "F105–H106–O107": 167, "H108–O107–H106": 96, "O107–H108–Cl101": 136, "Si81–Cl101–H108": 106}, "stiff_vibrations_per_cm": [1309, 1603, 1655, 1968, 3283, 3455], "bonded_neighbours_Å": {"Si81": "O57 1.64, O78 1.64, O85 1.66, F105 1.84, Cl101 2.17", "Cl101": "Si81 2.17", "F105": "Si81 1.84", "H106": "O107 1.09", "O107": "H109 0.98, H108 0.99, H106 1.09", "H108": "O107 0.99"}, "bader_charges_e": {"Si81": 3.21, "Cl101": -0.74, "F105": -0.84, "H106": 0.72, "O107": -1.33, "H108": 0.71}, "gap_eV": {"r²SCAN+rVV10": 6.37, "HSE06-D3(BJ)": 7.29}, "dipole_e_Å": -0.2}, {"state": "the path's end", "is": "a minimum", "energy_eV": -1.22, "lengths_Å": {"Si81–F105": 1.58, "O107–H106": 0.97, "Cl101–H108": 1.34, "F105–H106": 3.26, "O107–H108": 1.63, "Si81–Cl101": 3.65}, "stiff_vibrations_per_cm": [1625, 2202, 3726, 3808], "bonded_neighbours_Å": {"Si81": "F105 1.58, O85 1.60, O78 1.61, O57 1.61", "Cl101": "H108 1.34", "F105": "Si81 1.58", "H106": "O107 0.97", "O107": "H106 0.97, H109 0.97", "H108": "Cl101 1.34"}, "bader_charges_e": {"Si81": 3.26, "Cl101": -0.48, "F105": -0.85, "H106": 0.64, "O107": -1.24, "H108": 0.43}, "gap_eV": {"r²SCAN+rVV10": 5.71, "HSE06-D3(BJ)": 6.66}, "dipole_e_Å": -0.83}, {"state": "the surface after the step", "is": "a minimum", "lengths_Å": {"Si81–F105": 1.57}, "bonded_neighbours_Å": {"Si81": "F105 1.57, O85 1.61, O78 1.61, O57 1.61", "F105": "Si81 1.57"}, "bader_charges_e": {"Si81": 3.26, "F105": -0.83}, "gap_eV": {"r²SCAN+rVV10": 6.79, "HSE06-D3(BJ)": 7.76}, "band_edges_from_the_vacuum_eV": {"r²SCAN+rVV10": {"highest_filled": -8.61, "lowest_empty": -1.82}, "HSE06-D3(BJ)": {"highest_filled": -9.33, "lowest_empty": -1.57}}, "dipole_e_Å": -0.67}, {"state": "the first leaving gas", "is": "a molecule of HCl", "lengths_Å": {"Cl101–H108": 1.28}, "stiff_vibrations_per_cm": [2973], "bonded_neighbours_Å": {"Cl101": "H108 1.28", "H108": "Cl101 1.28"}, "bader_charges_e": {"Cl101": -0.29, "H108": 0.29}, "homo_lumo_gap_eV": {"r²SCAN+rVV10": 7.8, "HSE06-D3(BJ)": 8.31}}, {"state": "the second leaving gas", "is": "a molecule of H₂O", "lengths_Å": {"O107–H106": 0.96}, "stiff_vibrations_per_cm": [1633, 3779, 3882], "bonded_neighbours_Å": {"H106": "O107 0.96", "O107": "H106 0.96, H109 0.96"}, "bader_charges_e": {"H106": 0.62, "O107": -1.23}, "homo_lumo_gap_eV": {"r²SCAN+rVV10": 7.2, "HSE06-D3(BJ)": 7.96}}]}, "structures": {"about": "Positions in Å of the reacting groups and the atoms that hold them, with the vacuum along +z. The minima and saddles are r²SCAN+rVV10's. The slab is periodic in its plane, so two bonded atoms may be printed a cell apart.", "the path's start": "O57 5.56 11.16 11.91; O78 4.02 13.16 12.45; Si81 5.36 12.39 12.94; O85 6.63 13.38 12.83; Cl101 5.48 12.07 14.95; F105 3.60 10.56 13.63; H106 3.48 10.35 14.58; O107 3.33 9.93 16.05; H108 4.21 10.00 16.43; H109 3.09 9.00 16.09", "the saddle": "O57 5.59 11.23 11.80; O78 3.98 13.28 12.41; Si81 5.18 12.30 12.97; O85 6.47 13.35 12.85; Cl101 5.70 12.15 15.07; F105 3.87 11.09 13.45; H106 3.66 10.53 14.58; O107 3.73 10.07 15.57; H108 4.51 10.61 15.88; H109 4.07 9.16 15.38", "the path's end": "O57 5.37 10.99 11.77; O78 3.96 13.09 12.38; Si81 5.25 12.23 12.80; O85 6.59 13.10 12.82; Cl101 5.01 14.87 15.30; F105 5.02 11.64 14.24; H106 2.50 12.84 15.92; O107 3.34 12.68 16.38; H108 4.26 13.91 15.85; H109 3.73 11.94 15.90"}, "notes_on_the_results": {"doubts": ["The path's start lies 0.64 eV above the adsorbed complex. No path up to it was converged, so a higher saddle may lie there."]}, "run_times": ["search for the step's paths with the learned potential PET-MAD and D3(BJ) (109 atoms): 2,154 s on 16 vCPUs (Intel Xeon).", "starts for a second search with the learned potential PET-MAD and D3(BJ) (109 atoms): 353 s on 8 vCPUs (AMD EPYC).", "searches for saddles and their ends with a learned potential, and not DFT (109 atoms): 77 s on one shared H100.", "single points on a second search's paths with the learned potential PET-MAD and D3(BJ) (109 atoms): 123 s on 4 vCPUs (AMD EPYC).", "search for the lowest product with the learned potential PET-MAD and D3(BJ), 2 runs (106 to 109 atoms): 136 to 165 s each on 16 vCPUs (AMD EPYC, Intel Xeon).", "first guesses at the step's saddles with the learned potential PET-MAD and D3(BJ) (106 atoms): 440 s on 16 vCPUs (AMD EPYC).", "relaxations with a learned potential, and not DFT (104 atoms): 26 s on one shared H100.", "checks of the proposed structures with the learned potential PET-MAD and D3(BJ) (106 atoms): 20 s on 8 vCPUs (Intel Xeon).", "search for adsorbed complexes with the learned potential PET-MAD and D3(BJ), 2 runs (109 atoms): 835 to 886 s each on 16 vCPUs (AMD EPYC).", "single points of a molecule or a capped cluster in HSE06-D3(BJ), ωB97M-V, r²SCAN+rVV10, in a triple-zeta basis, in PySCF, 9 runs (2 to 13 atoms): 9 to 88 s each on 8 vCPUs (AMD EPYC, Intel Xeon).", "CCSD(T) of a molecule or a capped cluster in a triple-zeta basis, with MP2 in a quadruple-zeta one, in PySCF, 6 runs (2 to 8 atoms): 6 to 44 s each on 8 vCPUs (AMD EPYC, Intel Xeon).", "CCSD(T) of a molecule or a capped cluster in a triple-zeta basis, with MP2 in a quadruple-zeta one, in PySCF, 3 runs (13 atoms): 139 to 198 s each on 16 vCPUs (AMD EPYC)."]}